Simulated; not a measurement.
{"formula": "RbZnPuF6", "space_group": "Imma", "property": "Bader charges", "method": {"name": "r²SCAN+U (U = 1 eV on Pu), with Bader's analysis of the density", "program": "our DFT code", "known_error": "In our tests on over 100 crystals, our DFT code's and VASP's mean charges of an element differed by 0.01 e in the median, and by about 0.3 e at most, in perchlorates, where our DFT code's match a calculation with all the electrons."}, "notes": ["A Bader charge is not an oxidation state: in a salt it's usually smaller, and in an alloy it also counts how the atoms share the space.", "Our own script averages the atoms' charges, and gives any maximum of the density on a bond between two like atoms of a non-metal or metalloid to those atoms.", "The values leave out spin–orbit coupling.", "The remaining notes are on the crystal's structure and ground state.", "With spin–orbit coupling a gap in r²SCAN+U is usually too narrow, so it needn't be nearer the real one than the gap without.", "r²SCAN+U can choose the wrong magnetic order, or give one to a crystal that really has none."], "caution": "The crystal's structure or ground state is in some doubt; see the notes after the results.", "structure": {"cell": {"a": 7.353, "b": 7.805, "c": 10.229}, "sites": [["Rb", "4e", 0, 0.25, 0.5822], ["Zn", "4c", 0.25, 0.25, 0.25], ["Pu", "4a", 0, 0, 0], ["F", "4e", 0, 0.25, 0.1599], ["F", "4e", 0, 0.25, 0.8783], ["F", "16j", 0.2254, 0.0639, 0.3842]], "relaxed_in": "r²SCAN+U (U = 1 eV on Pu)", "starting_structure": "a calculated one from the Alexandria database"}, "values": {"mean_charges_e": {"Rb": 0.92, "Zn": 1.51, "Pu": 2.33, "F": -0.79}, "mean_basin_volumes_Å3": {"Rb": 26.7, "Zn": 9.0, "Pu": 18.2, "F": 15.2}}, "ground_state": {"method": "r²SCAN+U", "program": "our DFT code", "energy_above_hull_meV_per_atom": 85, "magnetic_order": "ferromagnetic", "kind_of_order_is_decided_in_this_method": false}, "notes_on_the_results": {"notes": ["The remaining notes are on the crystal's structure and ground state.", "The ground state's moments on plutonium are the spins alone, without the orbital moments that spin–orbit coupling brings. The real moments on plutonium, and their order, may be quite different, or they may vanish.", "The magnetic order is undecided, since the lowest states are too close to rank with confidence."]}, "run_times": {"this_property": ["Our DFT code, r²SCAN+U single point with Bader charges (18 atoms, 144 k-points, spin-polarised): 52 s on 16 vCPUs (Intel Xeon)."]}}